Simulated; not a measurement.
{"formula": "Dy5Bi3", "space_group": "Pnma", "property": "Bader charges", "method": {"name": "r²SCAN+rVV10, with Bader's analysis of the density", "program": "our DFT code", "known_error": "In our tests on ten compounds of lanthanides with 4f in the core, our DFT code's charge on the lanthanide was 0.03 to 0.08 e higher than VASP's, and no other element's differed by more."}, "notes": ["Sites are numbered by element in the order of the structure's list, and are given only where an element's atoms differ by 0.05 e or more.", "A Bader charge is not an oxidation state: in a salt it's usually smaller, and in an alloy it also counts how the atoms share the space.", "Our own script averages the atoms' charges, and gives any maximum of the density on a bond between two like atoms of a non-metal or metalloid to those atoms.", "Electrons between the atoms, as in an electride, count as an atom's unless the density has a maximum there.", "The values leave out spin–orbit coupling.", "The remaining notes are on the crystal's structure and ground state.", "Dy is calculated as trivalent, with its 4f electrons held in the core, so their moment and levels are left out. Its PAW file is pslibrary's, regenerated with an added f projector that was set by agreement with VASP.", "The ground state's values with spin–orbit coupling are our DFT code's without it, plus the changes that VASP finds in r²SCAN, since our DFT code can't add it with our PAW files that hold 4f electrons in the core."], "structure": {"cell": {"a": 8.17, "b": 9.408, "c": 11.946}, "sites": [["Dy", "4c", 0.0249, 0.25, 0.0118], ["Dy", "4c", 0.1854, 0.25, 0.2808], ["Dy", "4c", 0.3542, 0.25, 0.7856], ["Dy", "8d", 0.1944, 0.063, 0.5591], ["Bi", "4c", 0.4091, 0.25, 0.0422], ["Bi", "8d", 0.0661, 0.0044, 0.8259]], "relaxed_in": "r²SCAN+rVV10", "starting_structure": "a calculated one from the Materials Project"}, "values": {"mean_charges_e": {"Dy": 1.09, "Bi": -1.82}, "charges_of_unlike_sites_e": {"Dy1": 0.92, "Dy2": 1.29, "Dy3": 1.21, "Dy4": 1.03, "Bi1": -1.92, "Bi2": -1.77}, "mean_basin_volumes_Å3": {"Dy": 21.6, "Bi": 40.6}}, "ground_state": {"method": "r²SCAN+rVV10", "program": "our DFT code", "energy_above_hull_meV_per_atom": 0, "magnetic_order_without_4f_moments": "none"}, "run_times": {"this_property": ["Our DFT code, r²SCAN+rVV10 single point with Bader charges (32 atoms, 96 k-points): 2.0 min on 16 vCPUs (Intel Xeon)."]}}